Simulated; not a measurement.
{"formula": "C12H16B2CaO6", "space_group": "P-1", "property": "relaxed structure and formation energy", "method": {"name": "r²SCAN+rVV10", "program": "dft", "known_error": "On molecular and organic crystals with hydrogen in our tests, none with a Hubbard U, it put 14 formation energies 0.1 eV per atom below their measured enthalpies, and made volumes 5% too small, on average. Its competing phases and elements may have used any of our builds. Put on one zero, their energies agreed within 0.13 meV per atom in nine of ten, but about one magnetic run in fifty ended in another state."}, "notes": ["The hull is built from a list of measured and predicted phases of these elements, in the same method. Most of those were relaxed by a learned potential and then loosely by DFT, which in a few left the potential's cell as it was.", "The formation energy leaves out zero-point energy, which matters with so much hydrogen.", "An organic compound can lie far above the hull and still keep, since its bonds change only over high barriers.", "The groups are judged by their atoms' distances, and leave out bonds to metals.", "A label such as H1 counts that element's sites, in the structure's order.", "Our list of phases has no other structure of this formula, so none was compared.", "The gap in r²SCAN+rVV10 is typically 20 to 30% too narrow, by our tests."], "caution": "Some of these results are doubtful; see the notes after them.", "structure": {"cell": {"a": 5.617, "b": 7.913, "c": 15.107, "alpha": 95.67, "beta": 93.29, "gamma": 91.17}, "sites": [["Ca", "2i", 0.0173, 0.2462, 0.4999], ["H", "2i", 0.021, 0.2517, 1.0005], ["H", "2i", 0.0711, 0.4958, 0.3471], ["H", "2i", 0.0818, 0.7624, 0.7409], ["H", "2i", 0.2265, 0.2396, 0.7318], ["H", "2i", 0.2301, 0.0013, 0.6351], ["H", "2i", 0.2123, 0.4882, 0.1183], ["H", "2i", 0.2522, 0.2034, 0.3196], ["H", "2i", 0.2006, 0.8522, 0.8959], ["H", "2i", 0.2953, 0.3418, 0.8891], ["H", "2i", 0.3245, 0.9421, 0.05], ["H", "2i", 0.3404, 0.5841, 0.2732], ["H", "2i", 0.397, 1.0414, 0.2078], ["H", "2i", 0.4699, 0.7444, 0.5869], ["H", "2i", 0.4076, 0.8044, 0.3873], ["H", "2i", 0.4464, 0.2745, 0.0305], ["H", "2i", 0.4891, 0.3773, 0.5366], ["B", "2i", 0.1373, 0.9721, 0.3555], ["B", "2i", 0.2804, 0.5296, 0.6168], ["C", "2i", 0.0095, 0.7935, 0.0694], ["C", "2i", 0.0901, 0.9109, 0.2515], ["C", "2i", 0.1037, 0.198, 0.7789], ["C", "2i", 0.1443, 0.2566, 0.8684], ["C", "2i", 0.2036, 0.9013, 0.0978], ["C", "2i", 0.2429, 0.9582, 0.1877], ["C", "2i", 0.2359, 0.7045, 0.7709], ["C", "2i", 0.3024, 0.756, 0.8597], ["C", "2i", 0.3608, 0.5823, 0.72], ["C", "2i", 0.3676, 0.4327, 0.1489], ["C", "2i", 0.4386, 0.4843, 0.2376], ["C", "2i", 0.4989, 0.3134, 0.0998], ["O", "2i", 0.0107, 0.5152, 0.5994], ["O", "2i", 0.0916, 0.0115, 0.5957], ["O", "2i", 0.2654, 0.143, 0.372], ["O", "2i", 0.2633, 0.8546, 0.4085], ["O", "2i", 0.3499, 0.6614, 0.5593], ["O", "2i", 0.3694, 0.3641, 0.5804]], "relaxed_in": "r²SCAN+rVV10", "before_relaxation": {"source": "a measured one from the Crystallography Open Database", "space_group": "P-1", "cell": {"a": 5.856, "b": 7.994, "c": 15.639, "alpha": 100.98, "beta": 93.4, "gamma": 92.19}, "sites": [["Ca", "2i", 0.0068, 0.251, 0.4989], ["H", "2i", 0.0123, 0.302, 0.9853], ["H", "2i", 0.0569, 0.4698, 0.3547], ["H", "2i", 0.1161, 0.7841, 0.7476], ["H", "2i", 0.2092, 0.269, 0.74], ["H", "2i", 0.2101, 0.0486, 0.6311], ["H", "2i", 0.236, 0.4385, 0.1378], ["H", "2i", 0.2379, 0.1806, 0.335], ["H", "2i", 0.2396, 0.8755, 0.894], ["H", "2i", 0.2684, 0.378, 0.8892], ["H", "2i", 0.3031, 0.8829, 0.0677], ["H", "2i", 0.3595, 0.5299, 0.2842], ["H", "2i", 0.3623, 0.9918, 0.2168], ["H", "2i", 0.3982, 0.7762, 0.5894], ["H", "2i", 0.4053, 0.8113, 0.3907], ["H", "2i", 0.4365, 0.2358, 0.0487], ["H", "2i", 0.4678, 0.3749, 0.5399], ["B", "2i", 0.1237, 0.9481, 0.3572], ["B", "2i", 0.28, 0.5543, 0.6151], ["C", "2i", 0.0119, 0.7424, 0.0755], ["C", "2i", 0.082, 0.8714, 0.2521], ["C", "2i", 0.1047, 0.238, 0.7792], ["C", "2i", 0.1398, 0.3026, 0.8675], ["C", "2i", 0.1986, 0.8519, 0.1069], ["C", "2i", 0.2337, 0.9164, 0.1952], ["C", "2i", 0.2482, 0.7387, 0.771], ["C", "2i", 0.3213, 0.7928, 0.8577], ["C", "2i", 0.3669, 0.6187, 0.7182], ["C", "2i", 0.3681, 0.3931, 0.1611], ["C", "2i", 0.4412, 0.4472, 0.2478], ["C", "2i", 0.4868, 0.2731, 0.1084], ["O", "2i", 0.0166, 0.5312, 0.5965], ["O", "2i", 0.0826, 0.0394, 0.5951], ["O", "2i", 0.2387, 0.1277, 0.3809], ["O", "2i", 0.2659, 0.8414, 0.4076], ["O", "2i", 0.3507, 0.6714, 0.5601], ["O", "2i", 0.3589, 0.3735, 0.5781]]}}, "values": {"formation_energy_eV_per_atom": -0.697, "energy_above_hull_meV_per_atom": 151, "cohesive_energy_eV_per_atom": 5.07, "band_gap_eV": 4.4, "gap_is_direct": false, "least_direct_gap_eV": 4.41, "density_g_per_cm3": 1.58, "volume_Å3_per_atom": 9.01, "magnetic_order": "none", "covalent_groups_of_non_metals_per_formula_unit": {"C6H8BO3": 2}, "dimensions_of_bonding": 1, "is_polar": false, "nearest_neighbours_Å": {"H–O": 0.96, "H–C": 1.08, "C–C": 1.39, "B–O": 1.45, "Ca–O": 2.33}, "neighbours": {"Ca": "8 O at 2.33 to 2.53 Å", "H1, H3, H4, H6, H8, H9, H10, H11, H12 and H15": "1 C at 1.08 to 1.09 Å", "H2, H5 and H7": "1 O at 0.96 Å", "H13, H14 and H16": "1 O at 0.97 to 0.98 Å, facing 1 O at 1.76 to 1.93 Å (O–H···O 139 to 166°)", "B1 and B2": "3 O at 1.45 to 1.52 Å and 1 C at 1.60 to 1.61 Å", "C1, C3, C4, C5, C6, C7, C8, C10, C11 and C12": "1 H at 1.08 to 1.09 Å and 2 C at 1.39 to 1.40 Å (C–C–C 119 to 122°)", "C2 and C9": "2 C at 1.40 Å (117° apart) and 1 B at 1.60 to 1.61 Å", "O1 and O2": "1 H at 0.96 Å, 1 B at 1.52 Å and 2 Ca at 2.43 to 2.53 Å", "O3, O4, O5 and O6": "1 H at 0.96 to 0.98 Å, 1 B at 1.45 to 1.51 Å and 1 Ca at 2.33 to 2.53 Å"}, "shortest_distances_of_other_pairs_Å": {"Ca–Ca": 3.9}, "lowest_mixture_of_other_formulas": [{"formula": "CH4", "space_group": "I-43m", "share_of_atoms": 0.405, "formation_energy_eV_per_atom": -0.258, "structure_is_from": "the Materials Project"}, {"formula": "Ca2B4O4(OH)8", "space_group": "P2_1/c", "share_of_atoms": 0.351, "formation_energy_eV_per_atom": -2.116}, {"formula": "C", "share_of_atoms": 0.243}], "energy_above_that_mixture_meV_per_atom": 151}, "measured": ["Measured at an unlisted temperature: a = 5.856 Å, b = 7.994 Å, c = 15.639 Å, α = 100.98°, β = 93.40° and γ = 92.19° (Inorganic Chemistry, 2011; COD 4325936). The relaxed volume is 6.9% smaller. In the measured cell, the relaxed fractional coordinates put the farthest atom 0.60 Å from its measured place."], "notes_on_the_results": {"notes": ["DFT reaches this structure both by itself and after a learned potential has taken the relaxation's first steps. No distortion of lower symmetry was looked for, except any that an order of spins or orbitals brings, so the crystal may be unstable against one.", "The crystal's relaxation moved far from the starting structure.", "Its volume ends 7% smaller than in the measured structure from which it began. The calculation leaves out thermal and zero-point expansion.", "Through its 8 O, Ca shares edges with 2 Ca and 4 B. Through its 1 C and 3 O, each B shares edges with 2 Ca.", "The strongest bonds, judged by their lengths, form chains, and the shortest contact between those is H–O at 1.76 Å. Between atoms other than H it is O–O at 2.70 Å.", "The formation energy is relative to fcc Ca, H₂ molecules, α-rhombohedral B, graphite and O₂ molecules.", "No moments survive from a start with parallel spins.", "The band gap is indirect, from the zone-boundary point k = (0.5, 0.5, −0.5) to the zone-boundary point k = (0, 0, 0.5). The least direct gap lies at the zone-boundary point k = (0, 0, 0.5). Here k is in the reciprocal axes of the conventional cell."]}, "run_times": {"relaxation_and_ground_state": ["The learned potential PET-MAD, first guess at the structure, which DFT may not use (74 atoms): 28 s on 4 vCPUs (Intel Xeon).", "r²SCAN+rVV10 single point, 2 runs (74 atoms, 18 k-points, spin-polarised): 20 to 27 s each on 16 vCPUs (AMD EPYC).", "r²SCAN+rVV10 relaxation, 5 runs (74 atoms): from 8 s (12 k-points, 2 steps) to 43 s (18 k-points, 12 steps) on 16 vCPUs (AMD EPYC), summing to 2.4 min.", "r²SCAN+rVV10 single point with band energies, 2 runs (74 atoms, 16 k-points): 24 s (bands at 29 k-points) and 41 s (bands at 61 k-points) on 16 vCPUs (AMD EPYC).", "Together these used 70 vCPU-minutes."]}}